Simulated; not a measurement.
{"material": "amorphous Sn₅₇Ga₃₃Zn₁₀ oxide", "nominal_atomic_percent": {"Ga": 12.07, "O": 63.44, "Sn": 20.84, "Zn": 3.66}, "how_its_cells_were_made": "The learned potential PET-MAD-S 1.6 cooled 6 melts of about 100 atoms (starting temperature 3200 to 3700 K) at 71 to 81 K/ps, with its pressure corrected to DFT's, to 45% of their starting temperature, and then to 300 K in a few ps. VASP, in r²SCAN+rVV10 without spin, then relaxed each glass's atoms and volume at 0 K. Springs kept the hot anions from pairing. So fast a quench leaves more disorder than a real glass has, and the composition may really crystallise or unmix.", "cell": "Number 5 of 6. One cell's values scatter about the glass's.", "atoms_in_the_cell": {"Ga": 12, "O": 63, "Sn": 21, "Zn": 3}, "structure": {"method": "A learned potential's quench, last relaxed in r²SCAN+rVV10 by our DFT code.", "cubic_cell_side_angstrom": 10.659, "positions_angstrom": {"Ga": [[7.1, 9.09, 8.58], [1.32, 1.94, 4.29], [1.7, 1.21, 9.36], [6.6, 2.3, 6.64], [9.31, 8.35, 9.97], [7.35, 5.13, 5.41], [4.18, 6.61, 10.09], [0.87, 8.27, 4.57], [0.88, 10.42, 6.7], [10.11, 4.0, 8.95], [4.79, 3.61, 0.44], [2.47, 4.47, 8.71]], "O": [[3.97, 1.96, 10.65], [2.71, 0.36, 6.41], [0.78, 5.59, 2.89], [0.01, 8.62, 2.93], [8.47, 8.83, 0.95], [6.04, 10.49, 0.15], [8.8, 4.38, 4.59], [8.35, 1.65, 10.53], [9.53, 2.88, 7.55], [9.37, 3.9, 1.36], [1.82, 3.22, 1.53], [10.47, 2.53, 3.38], [3.05, 2.59, 4.63], [3.8, 4.17, 7.32], [7.23, 1.9, 2.11], [1.75, 8.88, 7.58], [6.22, 4.77, 0.99], [5.24, 7.4, 0.73], [0.24, 1.1, 5.56], [3.88, 5.51, 2.44], [2.28, 6.82, 0.28], [10.22, 7.56, 8.49], [6.82, 4.11, 6.93], [7.64, 7.46, 9.33], [8.2, 7.72, 4.72], [8.41, 4.55, 9.57], [4.46, 3.02, 2.25], [8.58, 9.96, 9.31], [8.03, 6.49, 2.33], [2.62, 6.28, 8.05], [6.1, 2.97, 9.91], [6.15, 5.07, 3.87], [0.29, 6.76, 5.4], [10.64, 2.43, 9.94], [0.87, 3.58, 5.59], [7.28, 1.26, 8.07], [1.91, 0.62, 3.06], [3.04, 9.35, 1.69], [10.42, 9.24, 5.77], [4.95, 1.75, 7.4], [4.47, 8.15, 6.47], [4.76, 0.45, 2.73], [0.81, 5.07, 9.37], [0.31, 0.36, 8.38], [2.58, 8.71, 4.57], [5.3, 6.08, 8.63], [3.37, 5.47, 5.05], [5.53, 9.91, 8.3], [5.48, 7.95, 3.54], [3.32, 0.26, 9.08], [0.44, 8.74, 10.59], [7.72, 8.8, 6.88], [9.95, 0.38, 1.54], [7.59, 10.09, 3.04], [2.06, 2.67, 8.29], [5.59, 2.59, 4.9], [3.58, 8.3, 9.43], [3.53, 4.75, 10.34], [8.62, 5.89, 6.91], [5.56, 10.18, 4.98], [1.63, 0.82, 0.53], [6.18, 6.43, 6.12], [7.91, 1.64, 5.34]], "Sn": [[6.33, 8.36, 5.46], [7.85, 0.14, 1.1], [7.24, 5.64, 8.35], [10.63, 2.3, 1.37], [9.66, 2.76, 5.44], [3.64, 9.54, 7.66], [2.13, 5.25, 1.47], [6.5, 1.09, 3.85], [3.21, 2.34, 6.65], [8.63, 8.32, 2.87], [5.92, 6.33, 2.28], [0.99, 9.82, 1.56], [5.38, 1.11, 9.29], [3.23, 1.49, 1.78], [9.47, 7.63, 6.53], [7.63, 3.42, 0.53], [1.5, 7.6, 9.16], [4.4, 4.07, 3.96], [9.16, 1.2, 8.73], [4.03, 9.43, 3.53], [4.22, 6.11, 6.78]], "Zn": [[9.51, 5.08, 2.91], [4.49, 9.23, 0.31], [1.35, 5.24, 4.84]]}}, "density": {"method": "The volume that VASP's r²SCAN+rVV10 gave after the learned potential's quench.", "known_error": "It was 4% from the measured density (root mean square) in 45 oxide glasses and dense films.", "g_per_cm3": 6.22}, "thermal_conductivity": {"method": "Calculated by the harmonic theory of Allen and Feldman, in r²SCAN+rVV10 without spin, by our plane-wave PAW DFT code. That relaxed the cell's atoms again at its volume, to 0.003 eV/Å, and found its force constants by perturbation theory, at 500 eV and Γ. They were interpolated to 4×4×4 wavevectors, with the long-ranged forces of the Born charges. A mode's diffusivity sums its couplings to the others by the heat flux, and we gave that sum's delta function a Gaussian's standard deviation of 1.1 meV, which is four spacings of the lower half of the modes. The modes have Bose–Einstein statistics, and the structure is frozen at every temperature. Anharmonicity, the long free paths of sound waves, any electrons' heat and a film's interfaces are left out.", "known_error": "It usually reads low, and it failed its check on films. For about 55 bulk oxide glasses at room temperature, it gave a median 0.8 of the measured value, and 0.65 to 1.1 for eight in ten. About a quarter of those were measured as diffusivities, which we multiplied by our own heat capacities. For 19 oxide and nitride films the median was 0.8 too, but that range was 0.5 to 1.6, and it predicted the changes between one laboratory's films no better than assuming none. In–Zn and In–Ga–Zn oxides read 0.45 to 0.75, and no oxide of Hf or Zr could be checked. Other temperatures are nearly unchecked, and the cold values can be much lower still, as Si₃N₄'s was at 100 K.", "at_300_k_w_per_m_k": 0.876, "along_x_y_and_z_at_300_k_w_per_m_k": [0.933, 0.852, 0.843], "by_temperature_w_per_m_k": {"100 K": 0.461, "150 K": 0.623, "200 K": 0.737, "250 K": 0.818, "300 K": 0.876, "400 K": 0.948, "500 K": 0.988, "600 K": 1.01}}, "dielectric_response": {"method": "Perturbation theory in r²SCAN+rVV10 by our DFT code, on a shifted 2×2×2 mesh, with the ions' part from the harmonic modes at Γ. One soft mode can dominate that part in a cell.", "known_error": "These weren't themselves checked against measurements. In 356 oxide cells both constants were a median 2% above those of a method in VASP, whose static constant erred by about 25% against measured oxides. That one was 1.6 to 1.8 times too high for five of nine films with much La or Zr, and only 0.4 to 0.6 of the four highest measured constants, those of Nb₂O₅, SrTa₂O₆, LaLuO₃ and a bismuth borate.", "electronic_dielectric_constant": 4.15, "static_dielectric_constant": 13.0, "mean_born_charges_e": {"Ga": 3.02, "O": -2.06, "Sn": 4.14, "Zn": 2.26}}, "run_times": ["r²SCAN+rVV10 relaxation, perturbation theory with a field and Allen–Feldman sums in our DFT code (99 atoms): 638 s on 16 vCPUs (Intel Xeon)."]}